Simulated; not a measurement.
{"material": "amorphous Zr₅₄Hf₂₇Ti₁₉ oxide", "nominal_atomic_percent": {"Hf": 9.0, "O": 66.67, "Ti": 6.33, "Zr": 18.0}, "how_its_cells_were_made": "The learned potential PET-MAD-S 1.6 cooled 6 melts of about 100 atoms (starting temperature 4200 to 4500 K) at 92 to 98 K/ps, with its pressure corrected to DFT's, to 45% of their starting temperature, and then to 300 K in a few ps. VASP, in r²SCAN+rVV10 without spin, then relaxed each glass's atoms and volume at 0 K. Springs kept the hot anions from pairing. So fast a quench leaves more disorder than a real glass has, and the composition may really crystallise or unmix.", "cell": "Number 6 of 6. One cell's values scatter about the glass's.", "atoms_in_the_cell": {"Hf": 9, "O": 66, "Ti": 6, "Zr": 18}, "structure": {"method": "A learned potential's quench, last relaxed in r²SCAN+rVV10 by our DFT code.", "cubic_cell_side_angstrom": 10.652, "positions_angstrom": {"Hf": [[4.19, 10.43, 6.61], [9.43, 8.49, 4.41], [8.33, 6.21, 6.54], [9.22, 1.14, 9.58], [9.44, 2.97, 6.43], [8.76, 7.12, 1.19], [0.66, 9.83, 1.56], [2.78, 9.4, 9.31], [3.85, 4.87, 4.59]], "O": [[4.94, 5.65, 2.93], [5.39, 1.66, 7.19], [7.6, 7.75, 10.39], [0.69, 4.68, 3.05], [5.57, 0.34, 5.0], [6.77, 10.03, 0.98], [9.71, 2.73, 2.58], [9.48, 4.85, 5.43], [1.86, 2.53, 1.46], [6.72, 5.29, 5.32], [7.84, 5.63, 2.34], [8.96, 2.67, 8.41], [3.49, 3.5, 3.04], [5.2, 3.21, 4.78], [3.42, 9.48, 4.9], [2.08, 0.37, 6.41], [2.37, 6.32, 3.75], [7.71, 7.63, 5.24], [1.84, 6.32, 6.64], [7.9, 4.47, 7.45], [1.79, 9.1, 3.15], [5.01, 0.69, 2.46], [7.53, 1.16, 2.8], [10.17, 7.32, 6.05], [0.16, 9.86, 5.25], [10.58, 2.2, 4.96], [1.06, 5.39, 9.05], [0.51, 1.07, 8.64], [6.41, 3.45, 1.74], [2.04, 4.12, 5.26], [3.47, 8.66, 7.42], [7.58, 2.28, 5.8], [8.03, 10.36, 8.75], [5.81, 0.75, 9.72], [5.94, 9.59, 7.35], [5.68, 3.72, 8.69], [4.52, 2.53, 0.21], [5.47, 8.35, 3.17], [2.97, 7.6, 1.47], [2.74, 5.25, 0.76], [2.0, 7.59, 9.74], [2.17, 10.49, 0.23], [2.92, 1.41, 4.37], [9.36, 0.73, 6.8], [9.43, 6.46, 8.34], [8.07, 10.18, 4.81], [3.64, 5.95, 8.69], [10.5, 3.05, 10.39], [7.95, 4.8, 10.2], [6.4, 6.58, 7.92], [0.85, 9.2, 8.16], [0.86, 0.75, 3.08], [8.05, 2.1, 0.26], [3.58, 0.44, 8.53], [10.45, 7.03, 3.42], [0.35, 3.8, 7.4], [9.63, 9.85, 2.79], [4.25, 4.74, 6.62], [4.54, 8.46, 9.92], [2.83, 2.89, 8.89], [7.92, 8.12, 2.8], [4.49, 6.89, 5.14], [10.01, 5.47, 0.82], [10.4, 0.52, 0.43], [10.64, 7.99, 1.01], [5.28, 5.72, 0.06]], "Ti": [[1.81, 10.44, 4.5], [4.64, 1.99, 8.98], [6.44, 5.28, 9.33], [4.65, 1.66, 3.97], [0.45, 0.03, 7.13], [3.55, 6.75, 10.5]], "Zr": [[3.52, 7.97, 3.47], [9.84, 4.47, 9.15], [1.14, 6.23, 1.79], [6.72, 9.96, 3.09], [8.53, 3.81, 1.43], [6.61, 6.58, 3.7], [6.25, 1.49, 0.96], [9.4, 1.04, 3.65], [6.51, 9.31, 9.73], [4.49, 4.22, 1.42], [0.61, 5.75, 4.91], [1.54, 1.88, 10.36], [7.33, 0.33, 6.61], [0.65, 7.16, 8.05], [2.3, 4.44, 7.66], [1.41, 2.82, 3.38], [4.51, 6.94, 7.17], [6.18, 3.64, 6.56]]}}, "density": {"method": "The volume that VASP's r²SCAN+rVV10 gave after the learned potential's quench.", "known_error": "It was 4% from the measured density (root mean square) in 45 oxide glasses and dense films.", "g_per_cm3": 6.31}, "thermal_conductivity": {"method": "Calculated by the harmonic theory of Allen and Feldman, in r²SCAN+rVV10 without spin, by our plane-wave PAW DFT code. That relaxed the cell's atoms again at its volume, to 0.003 eV/Å, and found its force constants by perturbation theory, at 500 eV and Γ. They were interpolated to 4×4×4 wavevectors, with the long-ranged forces of the Born charges. A mode's diffusivity sums its couplings to the others by the heat flux, and we gave that sum's delta function a Gaussian's standard deviation of 1.2 meV, which is four spacings of the lower half of the modes. The modes have Bose–Einstein statistics, and the structure is frozen at every temperature. Anharmonicity, the long free paths of sound waves, any electrons' heat and a film's interfaces are left out.", "known_error": "It usually reads low, and it failed its check on films. For about 55 bulk oxide glasses at room temperature, it gave a median 0.8 of the measured value, and 0.65 to 1.1 for eight in ten. About a quarter of those were measured as diffusivities, which we multiplied by our own heat capacities. For 19 oxide and nitride films the median was 0.8 too, but that range was 0.5 to 1.6, and it predicted the changes between one laboratory's films no better than assuming none. In–Zn and In–Ga–Zn oxides read 0.45 to 0.75, and no oxide of Hf or Zr could be checked. Other temperatures are nearly unchecked, and the cold values can be much lower still, as Si₃N₄'s was at 100 K.", "at_300_k_w_per_m_k": 0.962, "along_x_y_and_z_at_300_k_w_per_m_k": [0.943, 0.955, 0.989], "by_temperature_w_per_m_k": {"100 K": 0.44, "150 K": 0.637, "200 K": 0.784, "250 K": 0.888, "300 K": 0.962, "400 K": 1.05, "500 K": 1.1, "600 K": 1.14}}, "dielectric_response": {"method": "Perturbation theory in r²SCAN+rVV10 by our DFT code, on a shifted 2×2×2 mesh, with the ions' part from the harmonic modes at Γ. One soft mode can dominate that part in a cell.", "known_error": "These weren't themselves checked against measurements. In 356 oxide cells both constants were a median 2% above those of a method in VASP, whose static constant erred by about 25% against measured oxides. That one was 1.6 to 1.8 times too high for five of nine films with much La or Zr, and only 0.4 to 0.6 of the four highest measured constants, those of Nb₂O₅, SrTa₂O₆, LaLuO₃ and a bismuth borate.", "electronic_dielectric_constant": 4.79, "static_dielectric_constant": 25.4, "mean_born_charges_e": {"Hf": 5.05, "O": -2.58, "Ti": 5.06, "Zr": 5.27}}, "run_times": ["r²SCAN+rVV10 relaxation, perturbation theory with a field and Allen–Feldman sums in our DFT code (99 atoms): 598 s on 16 vCPUs (AMD EPYC)."]}